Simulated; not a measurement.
{"formula": "ScNbMn4", "space_group": "R3m", "property": "magnetic ground state among collinear orders", "method": {"name": "r²SCAN", "program": "dft", "known_error": "On metals of V to Ni other than oxides and halides in our tests, it told rightly whether a magnet has a net moment or is an antiferromagnet in 82 of 96, made strong magnets' net moments 14% too large on average, and gave moments to 13 of 22 that have no magnetic order. Its competing phases and elements may have used any of our builds. Put on one zero, their energies agreed within 0.13 meV per atom in nine of ten, but about one magnetic run in fifty ended in another state."}, "notes": ["The moments are spins alone, and a site's is that within a sphere whose radius is about 0.4 of its atom's shortest bond.", "A label such as Mn2 counts that element's sites, in the structure's order.", "The polarisation is averaged over about 0.1 eV.", "Moments that are too large can reverse the polarisation's sign, as they do in iron.", "In our tests r²SCAN made most magnetic metals' net moments too large, a few by over half. A weak moment can be several times too large, and even a large one may not be real.", "r²SCAN's large moments on Mn made several metals' volumes over 5% too large in our tests."], "caution": "Some of these results are doubtful; see the notes after them.", "values": {"magnetic_order": "ferrimagnetic", "kind_of_order_is_decided_in_this_method": true, "net_moment_μB_per_formula_unit": 4.3, "magnetisation_T": 0.53, "site_moments_μB": {"Sc": -0.33, "Nb": -1.13, "Mn2": 3.13, "Mn1": -3.06}, "spin_polarisation_at_fermi_level_percent": 41, "list_of_orders": [{"order": "spins opposed in 2/3 of the Mn–Mn pairs at 2.55 Å and 1/3 at 4.42 Å (no moment on Nb)", "energy_meV_per_magnetic_atom": -74}, {"order": "spins opposed in 2/3 of the Mn–Mn pairs at 2.55 Å and 2/3 at 4.42 Å (no moment on Nb)", "energy_meV_per_magnetic_atom": -72}, {"order": "the ground state's order (spins opposed in half of the Mn–Mn pairs at 2.55 Å, 3/4 of the Mn–Nb pairs at 2.99 Å and half of the Mn–Mn pairs at 4.42 Å)", "energy_meV_per_magnetic_atom": -71}, {"order": "Mn opposed to Nb (spins opposed in none of the Mn–Mn pairs at 2.55 Å, all of the Mn–Nb pairs at 2.99 Å and none of the Mn–Mn pairs at 4.42 Å) (1.6 μB on Nb)", "energy_meV_per_magnetic_atom": 0}]}, "structure": {"cell": {"a": 5.201, "c": 12.012}, "sites": [["Sc", "3a", 0, 0, 0], ["Nb", "3a", 0, 0, 0.251], ["Mn", "3a", 0, 0, 0.6288], ["Mn", "9b", 0.167, 0.833, 0.4628]], "relaxed_in": "r²SCAN", "starting_structure": "a calculated one from the Open Quantum Materials Database"}, "ground_state": {"method": "r²SCAN", "program": "dft", "energy_above_hull_meV_per_atom": 50}, "notes_on_the_results": {"notes": ["By their coarse meshes of k-points, the list's energies can be several meV off.", "The crystal's relaxation began in space group F-43m with 6 atoms in the primitive cell, and didn't keep that symmetry.", "Spins are opposed in all of the Mn1–Mn2 pairs at 2.50 Å and in none of the Mn2–Mn2 pairs at 2.60 Å.", "This is the lowest state found from 23 collinear starts. The list's distances and energies, per Mn, are from rougher runs with fewer k-points, on one structure from earlier in the search, far from the final one. With the two compared states relaxed and with the full k-points, this state lies 171 meV per Mn below the state that parallel spins led to. The order that is lowest in the list ends 17.5 meV per Mn above this one. Some spins of a parallel start turned over by themselves, so there is no relaxed parallel state to compare with. The list leaves out further states, from −51 up.", "This order ends lower than in the list, after a relaxation that strains the crystal by up to 4.0%."]}}